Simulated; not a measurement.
{"formula": "Sr2CaAg4Zn3", "space_group": "P-4m2", "property": "orbital make-up of the electronic states", "method": {"name": "r²SCAN, with Löwdin's projections of the states", "program": "our DFT code", "known_error": "In our tests on 61 crystals, our DFT code and VASP agreed within 0.05 eV on a centre and 1 point on a share nine times in ten, but another choice of orbitals often changes a share by 10 to 60% of itself, and typically moves a centre by 0.1 eV, or by 0.3 for an early metal's d and 0.7 for a metal's p."}, "notes": ["Our DFT code projects the states on free atoms' orbitals, made orthogonal by Löwdin's method, and our own script averages over energy, so counts and shares are approximate.", "A shell's centre is the mean energy of the middle 80% of its filled states, over all its element's atoms, and its marks are the means around their 10% and 90% points. Its count includes its share of the bonds, so a formally empty shell has one too.", "In our tests against measurement (in arXiv:1505.05245 and arXiv:2007.11150), r²SCAN put the d states of Zn and Cd 1.6 to 3.2 eV too high.", "Energies are from the Fermi level, and states are counted down to −12 eV, or −17 for Zn 3d. A shell may have gaps between its marks, so its centre is a mean and needn't be a level. Weight in a distant band can pull a mark far out, and the centre too.", "Densities of states are of both spins, and are converged to about 5%, except beside narrow peaks and in dips. Those at the Fermi level are averaged over about 0.1 eV, so beside a steep edge they take in its tail.", "The empty d shells of Sr and Ca are projected on for the shares, and not for the counts.", "The d shells of Sr and Ca are wide enough to take in part of the neighbours' states, so their weight at the Fermi level can be too high."], "caution": "Some of these results are doubtful; see the notes after them.", "values": {"filled_shells": {"Ag 4d": {"electrons_per_atom": 9.9, "centre_eV": -5.1, "lower_mark_eV": -5.9, "upper_mark_eV": -4.5}, "Zn 3d": {"electrons_per_atom": 10.0, "centre_eV": -7.43, "lower_mark_eV": -7.6, "upper_mark_eV": -7.0}}, "states_at_the_fermi_level_per_eV_per_atom": 0.52, "mean_states_per_eV_per_atom_in_ranges_from_the_fermi_level": {"−1.5 to 0 eV": 0.37, "−0.3 to 0 eV": 0.49, "0 to 0.3 eV": 0.49, "0 to 1.5 eV": 0.56}, "shares_at_the_fermi_level_percent": {"Sr 4d": 27, "Ca 3d": 13, "Ag 4d": 3, "the rest": 57}, "states_at_the_fermi_level_per_eV_per_atom_of_its_element": {"Sr 4d": 0.71, "Ca 3d": 0.65, "Ag 4d": 0.035, "Zn 3d": 0.005}}, "structure": {"cell": {"a": 4.46, "c": 11.952}, "sites": [["Sr", "2g", 0, 0.5, 0.276], ["Ca", "1a", 0, 0, 0], ["Ag", "1c", 0.5, 0.5, 0.5], ["Ag", "1d", 0, 0, 0.5], ["Ag", "2g", 0, 0.5, 0.8376], ["Zn", "1b", 0.5, 0.5, 0], ["Zn", "2g", 0, 0.5, 0.6191]], "relaxed_in": "r²SCAN", "starting_structure": "a calculated one from the Alexandria database"}, "ground_state": {"method": "r²SCAN", "program": "our DFT code", "energy_above_hull_meV_per_atom": 77, "magnetic_order": "none"}, "notes_on_the_results": {"notes": ["Within 1.5 eV of the Fermi level the density of states, per eV and atom and averaged over about 0.1 eV, is highest (0.68) at +0.80 eV. Within 1.5 eV of the Fermi level it is lowest (0.21) at −1.20 eV.", "The rest of the states lies in shells that aren't named, such as most elements' outer s, or in no orbital, as between the atoms. At the Fermi level it is so large that the named shells are a poor description. Most metals' empty p shells aren't projected on, so their neighbours' counts and shares take in part of that weight."]}, "run_times": {"this_property": ["Our DFT code, r²SCAN single point with density of states, 2 runs (10 atoms, 192 k-points, 1,350-point k-mesh for the density of states): 31 to 39 s each on 16 vCPUs (AMD EPYC).", "Of these, the runs added for the analysis of the shells (methods run: r²SCAN) used 10 vCPU-minutes.", "Of these, the runs added for the analysis of the Fermi level (methods run: r²SCAN) used 8.3 vCPU-minutes.", "A calculation may also rest on runs that weren't added for it."]}}